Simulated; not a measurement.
{"formula": "LaCuOSe", "space_group": "P4/nmm", "property": "relaxed structure and ground state", "method": {"name": "rVV10", "program": "VASP 6.6.1", "in_general": "The crystal is relaxed with density functional theory in VASP, a plane-wave PAW code, using rVV10, a nonlocal van der Waals functional, with spin. DFT starts from a learned potential's guess (PET-MAD or PET-OMat) where that lies near the starting structure, and from the starting structure too where the guess goes far. A few collinear magnetic orders are tried wherever a moment survives, and the relaxation keeps the starting symmetry unless such an order lowers it. All this is at 0 K, for perfectly ordered crystals, without zero-point energy, spin–orbit coupling or a Hubbard U. VASP gives the energies, forces and stresses, and our own optimiser moves the atoms and the cell, with the stress corrected for the finite cutoff."}, "values": {"volume_Å3_per_atom": 18.75, "density_g_per_cm3": 6.59, "formation_energy_eV_per_atom": -2.075, "band_gap_eV": 1.36, "least_direct_gap_eV": 1.36, "magnetic_order": "none"}, "structure": {"origin_choice": 2, "cell": {"a": 4.106, "c": 8.893}, "sites": [["La", "2c", 0.25, 0.25, 0.3602], ["Cu", "2a", 0.75, 0.25, 0], ["O", "2b", 0.75, 0.25, 0.5], ["Se", "2c", 0.25, 0.25, 0.8289]], "relaxed_in": "rVV10", "starting_structure": "a measured one from the Crystallography Open Database", "before_relaxation": {"space_group": "P4/nmm", "origin_choice": 2, "cell": {"a": 4.067, "c": 8.798}, "sites": [["La", "2c", 0.25, 0.25, 0.3602], ["Cu", "2a", 0.75, 0.25, 0], ["O", "2b", 0.75, 0.25, 0.5], ["Se", "2c", 0.25, 0.25, 0.8302]]}}, "measured": ["Measured at an unlisted temperature: a = 4.067 Å and c = 8.798 Å (Ueda and Hosono, Thin Solid Films 411, 115, 2002; COD 1532344). The relaxed volume is 3.0% larger. In the measured cell, the relaxed fractional coordinates put every atom within 0.02 Å of its measured place."], "notes_on_the_results": {"notes": ["Relaxed LaCuOSe: space group P4/nmm, 8 atoms in the primitive cell, 18.75 Å³ per atom, 6.59 g/cm³", "Neighbours: La has 4 O at 2.40 Å and 4 Se at 3.36 Å [1 more Se at 4.17 Å]. Cu has 4 Se at 2.56 Å and 4 Cu at 2.90 Å [CuSe₄ tetrahedron]. O has 4 La at 2.40 Å. Se has 4 Cu at 2.56 Å and 4 La at 3.36 Å. The shortest La–Cu distance is 3.81 Å and La–La 3.82 Å.", "Formation energy: −2.075 eV per atom, from double hcp La (space group P6_3/mmc), fcc Cu (space group Fm-3m), O₂ molecules and trigonal Se (space group P3_121).", "Magnetism: no moments survive from a start with parallel spins.", "Band gap (rVV10): 1.36 eV, direct, at Γ."]}, "run_times": {"this_calculation": ["VASP, rVV10 single point, 2 runs (8 atoms): 41 s (128 k-points) and 60 s (32 k-points, spin-polarised, light settings) on 16 vCPUs (AMD EPYC).", "The learned potential PET-OMat, finite-difference Hessian to precondition DFT's relaxation (8 atoms): 9 s on 4 vCPUs (Intel Xeon).", "VASP, rVV10 relaxation (8 atoms, 32 k-points, 3 steps): 76 s on 16 vCPUs (AMD EPYC).", "VASP, rVV10 single point with band energies (8 atoms, 64 k-points, bands at 66 k-points): 74 s on 16 vCPUs (AMD EPYC).", "Together these used 68 vCPU-minutes."]}}